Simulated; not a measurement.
{"series": "Ions by the loss of F from MoH₃₋ₙFₙ, in the gas", "what_changes": "the number of H ligands that F replaces, n", "about": "These values are gathered from the members' own records, and the series may have further members that aren't given here. A pair of members is compared in the methods that have both. The methods disagree on it if two put it in opposite orders, each by more than any stated margin, and it's otherwise too close to tell if one is within that margin. Signs are counted likewise. A percentage is null where the mean size is within the margin. Agreement between methods doesn't show that they're right.", "quantities": [{"quantity": "the threshold at 0 K of dissociative attachment, with the electron on what is lost, in eV", "methods_and_checks": ["A threshold is the least energy that an electron has to bring for the parts at rest, with no barrier or resonance calculated, and a negative one means that the step gives out energy. Single points in PySCF, in a triple-zeta basis with diffuse functions (quadruple zeta for CCSD(T)), on ωB97X-D3(BJ) structures, with a shared spin–orbit shift and, unless the value is vertical, zero-point energy. A member may never have been made. Each ion has the lowest form that any start reached. Other isomers weren't searched for, and may lie lower. Thresholds of attachment aren't checked against measurements."], "members": [{"member": "e⁻ + MoH2F → MoH2 + F⁻", "ωB97M-V": 1.9, "PBE0-D3(BJ)": 1.84, "r²SCAN-D4": 1.96, "B2GP-PLYP-D3(BJ)": 1.85, "CCSD(T)": 1.84}, {"member": "e⁻ + MoHF2 → MoHF + F⁻", "ωB97M-V": 2.04, "PBE0-D3(BJ)": 2.01, "r²SCAN-D4": 2.08, "B2GP-PLYP-D3(BJ)": 2.01, "CCSD(T)": 2.02}, {"member": "e⁻ + MoF3 → MoF2 + F⁻", "ωB97M-V": 2.11, "PBE0-D3(BJ)": 2.11, "r²SCAN-D4": 2.19, "B2GP-PLYP-D3(BJ)": 2.07, "CCSD(T)": 2.07}], "agreement": {"margin": 0.05, "all methods": {"on_each_member's_sign": {"agree": 3, "disagree": 0}, "on_each_pair's_order": {"agree": 2, "disagree": 0, "too_close_to_tell": 1}}, "PBE0-D3(BJ) against ωB97M-V": {"on_each_member's_sign": {"agree": 3, "disagree": 0}, "on_each_pair's_order": {"agree": 3, "disagree": 0}, "mean_difference": -0.03, "mean_absolute_difference_as_percent_of_the_mean_size": 1.5, "mean_absolute_difference_in_changes_between_members_as_percent_of_their_mean_size": 28.6}, "r²SCAN-D4 against ωB97M-V": {"on_each_member's_sign": {"agree": 3, "disagree": 0}, "on_each_pair's_order": {"agree": 3, "disagree": 0}, "mean_difference": 0.06, "mean_absolute_difference_as_percent_of_the_mean_size": 3.0, "mean_absolute_difference_in_changes_between_members_as_percent_of_their_mean_size": 19.0}, "B2GP-PLYP-D3(BJ) against ωB97M-V": {"on_each_member's_sign": {"agree": 3, "disagree": 0}, "on_each_pair's_order": {"agree": 3, "disagree": 0}, "mean_difference": -0.04, "mean_absolute_difference_as_percent_of_the_mean_size": 2.0, "mean_absolute_difference_in_changes_between_members_as_percent_of_their_mean_size": 9.5}, "CCSD(T) against ωB97M-V": {"on_each_member's_sign": {"agree": 3, "disagree": 0}, "on_each_pair's_order": {"agree": 2, "disagree": 0, "too_close_to_tell": 1}, "mean_difference": -0.04, "mean_absolute_difference_as_percent_of_the_mean_size": 2.0, "mean_absolute_difference_in_changes_between_members_as_percent_of_their_mean_size": 19.0}}}, {"quantity": "the threshold at 0 K of dissociative ionisation, in eV", "methods_and_checks": ["A threshold is the least energy that an electron has to bring for the parts at rest, with no barrier or resonance calculated, and a negative one means that the step gives out energy. Single points in PySCF, in a triple-zeta basis with diffuse functions (quadruple zeta for CCSD(T)), on ωB97X-D3(BJ) structures, with a shared spin–orbit shift and, unless the value is vertical, zero-point energy. A member may never have been made. Each ion has the lowest form that any start reached. Other isomers weren't searched for, and may lie lower. The check that follows covers only the members that are marked as within it. On 16 measured thresholds of dissociative ionisation (of halomethanes, three hydrides and three carbonyls), ωB97M-V is off by a mean of 0.25 eV (2.1%), which passes the limit of 3% that was set beforehand, as do its trends."], "members": [{"member": "e⁻ + MoH2F → MoH2⁺ (rearranged) + F + 2 e⁻", "note": "MoH2⁺ has 1 new H–H contact at a bonding distance (0.77 Å). So this value isn't comparable with an intact ion's.", "ωB97M-V": 12.23, "PBE0-D3(BJ)": 12.17, "r²SCAN-D4": 12.57, "B2GP-PLYP-D3(BJ)": 12.16, "CCSD(T)": 12.2}, {"member": "e⁻ + MoHF2 → MoHF⁺ + F + 2 e⁻", "ωB97M-V": 13.82, "PBE0-D3(BJ)": 13.81, "r²SCAN-D4": 14.07, "B2GP-PLYP-D3(BJ)": 13.88, "CCSD(T)": 13.96}, {"member": "e⁻ + MoF3 → MoF2⁺ + F + 2 e⁻", "ωB97M-V": 14.12, "PBE0-D3(BJ)": 14.11, "r²SCAN-D4": 14.36, "B2GP-PLYP-D3(BJ)": 14.18, "CCSD(T)": 14.26}], "agreement": {"margin": 0.05, "all methods": {"on_each_member's_sign": {"agree": 3, "disagree": 0}, "on_each_pair's_order": {"agree": 3, "disagree": 0}}, "PBE0-D3(BJ) against ωB97M-V": {"on_each_member's_sign": {"agree": 3, "disagree": 0}, "on_each_pair's_order": {"agree": 3, "disagree": 0}, "mean_difference": -0.0267, "mean_absolute_difference_as_percent_of_the_mean_size": 0.2, "mean_absolute_difference_in_changes_between_members_as_percent_of_their_mean_size": 2.6}, "r²SCAN-D4 against ωB97M-V": {"on_each_member's_sign": {"agree": 3, "disagree": 0}, "on_each_pair's_order": {"agree": 3, "disagree": 0}, "mean_difference": 0.277, "mean_absolute_difference_as_percent_of_the_mean_size": 2.1, "mean_absolute_difference_in_changes_between_members_as_percent_of_their_mean_size": 5.3}, "B2GP-PLYP-D3(BJ) against ωB97M-V": {"on_each_member's_sign": {"agree": 3, "disagree": 0}, "on_each_pair's_order": {"agree": 3, "disagree": 0}, "mean_difference": 0.0167, "mean_absolute_difference_as_percent_of_the_mean_size": 0.5, "mean_absolute_difference_in_changes_between_members_as_percent_of_their_mean_size": 6.9}, "CCSD(T) against ωB97M-V": {"on_each_member's_sign": {"agree": 3, "disagree": 0}, "on_each_pair's_order": {"agree": 3, "disagree": 0}, "mean_difference": 0.0833, "mean_absolute_difference_as_percent_of_the_mean_size": 0.8, "mean_absolute_difference_in_changes_between_members_as_percent_of_their_mean_size": 9.0}}}, {"quantity": "the threshold at 0 K of dissociative attachment, with the electron on what remains, in eV", "methods_and_checks": ["A threshold is the least energy that an electron has to bring for the parts at rest, with no barrier or resonance calculated, and a negative one means that the step gives out energy. Single points in PySCF, in a triple-zeta basis with diffuse functions (quadruple zeta for CCSD(T)), on ωB97X-D3(BJ) structures, with a shared spin–orbit shift and, unless the value is vertical, zero-point energy. A member may never have been made. Each ion has the lowest form that any start reached. Other isomers weren't searched for, and may lie lower. Thresholds of attachment aren't checked against measurements."], "members": [{"member": "e⁻ + MoH2F → MoH2⁻ + F", "ωB97M-V": 4.22, "PBE0-D3(BJ)": 4.07, "r²SCAN-D4": 4.28, "B2GP-PLYP-D3(BJ)": 4.27, "CCSD(T)": 4.11}, {"member": "e⁻ + MoHF2 → MoHF⁻ + F", "ωB97M-V": 4.16, "PBE0-D3(BJ)": 3.97, "r²SCAN-D4": 4.14, "B2GP-PLYP-D3(BJ)": 4.14, "CCSD(T)": 4.03}, {"member": "e⁻ + MoF3 → MoF2⁻ + F", "note": "The quartet of MoF2⁻ lies too close to its sextet to be sure of its spin.", "ωB97M-V": 4.16, "PBE0-D3(BJ)": 3.94, "r²SCAN-D4": 4.14, "B2GP-PLYP-D3(BJ)": 4.07, "CCSD(T)": 3.99}], "agreement": {"margin": 0.05, "all methods": {"on_each_member's_sign": {"agree": 3, "disagree": 0}, "on_each_pair's_order": {"agree": 2, "disagree": 0, "too_close_to_tell": 1}}, "PBE0-D3(BJ) against ωB97M-V": {"on_each_member's_sign": {"agree": 3, "disagree": 0}, "on_each_pair's_order": {"agree": 2, "disagree": 0, "too_close_to_tell": 1}, "mean_difference": -0.187, "mean_absolute_difference_as_percent_of_the_mean_size": 4.5, "mean_absolute_difference_in_changes_between_members_as_percent_of_their_mean_size": null}, "r²SCAN-D4 against ωB97M-V": {"on_each_member's_sign": {"agree": 3, "disagree": 0}, "on_each_pair's_order": {"agree": 2, "disagree": 0, "too_close_to_tell": 1}, "mean_difference": 0.00667, "mean_absolute_difference_as_percent_of_the_mean_size": 0.8, "mean_absolute_difference_in_changes_between_members_as_percent_of_their_mean_size": null}, "B2GP-PLYP-D3(BJ) against ωB97M-V": {"on_each_member's_sign": {"agree": 3, "disagree": 0}, "on_each_pair's_order": {"agree": 2, "disagree": 0, "too_close_to_tell": 1}, "mean_difference": -0.02, "mean_absolute_difference_as_percent_of_the_mean_size": 1.3, "mean_absolute_difference_in_changes_between_members_as_percent_of_their_mean_size": null}, "CCSD(T) against ωB97M-V": {"on_each_member's_sign": {"agree": 3, "disagree": 0}, "on_each_pair's_order": {"agree": 2, "disagree": 0, "too_close_to_tell": 1}, "mean_difference": -0.137, "mean_absolute_difference_as_percent_of_the_mean_size": 3.3, "mean_absolute_difference_in_changes_between_members_as_percent_of_their_mean_size": null}}}]}